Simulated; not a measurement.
{"material": "amorphous SiO₂/largely crystalline HfO₂ with an oxide layer of 75% Ga and 25% C", "family": "dipole layers between amorphous silica and largely crystalline hafnia", "design": {"dopant": "C", "codopant": "Ga", "share": 75}, "added_cations_1e14_per_cm2": {"C": 1.81, "Ga": 5.44}, "method": "Learned potentials made this structure. NEP89 quenched the two films, and PET-MAD relaxed them, and then, with every mass set to 25 u, melted the middle of the stack at 5000 K, held it at 3200 K for 4.5 ps, cooled it to 1400 K in 9 ps and then to 100 K, and relaxed it. r²SCAN at 500 eV (PAW, Γ point, dipole correction) then relaxed it for up to 12 steps, towards 0.12 eV/Å. Atoms tagged 0 stayed where the potentials put them, and those tagged 2 moved as one body. The undoped stacks' and crystalline oxides' values were calculated beforehand in the DFT code, with the same PAW files. A threshold shift is the vacuum step of a blank, which is the same stack with a layer of HfO₂, less this stack's. In trials with C alone, no chain of bonds joined the silica to the hafnia in 12 of 16 cells. The shift of such a cell is that of two separate faces with the oxide between them, and not of a bonded gate stack. About half of the carbon was free CO₂.", "check_against_measurements": "This method missed its check: for six elements, differences between mean shifts were 0.32 V off, where 0.25 was allowed and predicting no change gives 0.44. That supports a large change's direction, and not its size. The other quantities are unchecked. No measured shift was compared for C. No measured shift was compared for Ga.", "limits": "There is no silicon channel, gate metal or fixed charge, and the layer was put at the interface by hand. The potentials have no explicit long-range electrostatics. PET-MAD's energies favour large dipoles more than r²SCAN's do, so it probably exaggerates differences between layers. The slab's free faces can set its gap. The melt's height is fixed by an assumed volume for each oxide, which the added thickness mostly repeats.", "note": "This is one small glass. Its step scatters from glass to glass by 0.6 to 1.2 V, depending on the layer, so only the mean of many is a prediction. A state's shares are as the DFT code divides it among the atoms, and another division would give other shares.", "zero_of_the_shifts": "The blank only adds HfO₂ to HfO₂, which should shift nothing, yet its vacuum step lies 0.26 ± 0.05 V from that of the stack with no layer, for an unknown cause. So the zero of these shifts is unsure by about that much, and those from the blank were mostly more negative than the measured ones.", "threshold_shift_of_all_cells_V": {"mean": 0.051, "standard_error": 0.082, "cells": 126, "mean_from_the_stack_with_no_layer": 0.314}, "r2SCAN": {"vacuum_step_hafnia_less_silica_eV": -1.039, "slab_gap_eV": 4.107, "highest_filled_state_shares": {"O": 0.95, "Si": 0.0, "Hf": 0.05, "Ga": 0.0, "C": 0.0}, "lowest_empty_state_shares": {"O": 0.58, "Si": 0.04, "Hf": 0.13, "Ga": 0.24, "C": 0.01}, "threshold_shift_V": -0.857, "largest_force_left_eV_per_angstrom": 0.118, "dopants": {"C": {"effective_coordination_number": 2.0, "oxygen_bond_angstrom": 1.161, "share_of_its_oxygens_on_Si": 0.0, "share_of_its_oxygens_on_Hf": 0.0}, "Ga": {"effective_coordination_number": 3.96, "oxygen_bond_angstrom": 1.861, "share_of_its_oxygens_on_Si": 0.32, "share_of_its_oxygens_on_Hf": 0.68}}, "Si_O_Si_bridges": 45, "oxygens_on_one_Si": 6, "O_O_bonds": 0}, "structure_from_the_learned_potentials": {"cell_angstrom": [10.5, 10.5, 29.0], "elements": "O O O O Si Si O Si Si Si Si O O Si O O O O Si O O O Si O O O Si Si O Si Si Si Si O O O O Si O O O Si O Si O O O O Si O O O O O O Si Si O Si O O O O O Si O O O O Si O O Hf O O O O O O O O O O O O O O Hf O Hf O Hf O O Hf O O O O O Hf Hf O Hf O O O O O Hf O Hf Hf Hf O Hf O Hf O Hf O O O O O O Hf Hf Hf O Hf O O O Hf Hf Hf O O O O Hf Hf O O Ga C Ga Ga O O O C O O O O O O O Ga Ga Ga O O", "tags": "111001101011111101001001001001000101011101111011100000110100111010100101112111121122211222112212121121212222222112221212121211122212112121121112111111111111111111111", "positions_angstrom": [[2.069, 3.976, 13.822], [8.542, 4.733, 14.804], [10.263, 3.07, 12.824], [1.158, 9.436, 7.267], [10.282, 9.322, 8.074], [7.502, 7.01, 11.504], [6.174, 0.055, 12.399], [3.871, 9.848, 6.582], [1.22, 2.634, 13.564], [7.702, 5.45, 6.533], [3.688, 0.272, 9.437], [4.222, 6.641, 10.998], [1.067, 5.848, 10.884], [8.98, 6.084, 14.096], [4.351, 8.541, 12.766], [1.955, 1.719, 12.413], [6.388, 6.367, 6.334], [10.332, 1.509, 10.778], [8.786, 3.986, 8.926], [4.925, 8.612, 6.412], [10.267, 4.645, 8.954], [4.45, 1.598, 8.903], [5.206, 7.167, 7.095], [8.855, 7.428, 10.727], [5.641, 7.363, 8.66], [8.546, 9.056, 5.494], [3.924, 6.981, 12.564], [4.771, 2.083, 7.39], [7.656, 3.997, 5.799], [1.139, 4.68, 9.758], [1.164, 9.407, 5.656], [3.706, 4.853, 7.99], [9.131, 0.048, 5.897], [4.856, 4.902, 9.134], [3.899, 6.18, 7.054], [8.614, 3.54, 10.486], [9.299, 10.493, 7.526], [9.33, 2.526, 11.581], [6.479, 8.254, 11.368], [4.416, 5.913, 13.675], [9.624, 7.906, 7.613], [9.707, 8.788, 11.021], [2.291, 6.879, 12.985], [7.763, 0.283, 12.668], [4.524, 9.93, 10.521], [0.422, 7.996, 5.248], [2.247, 0.694, 10.023], [6.719, 5.853, 10.698], [5.371, 6.243, 9.87], [3.931, 3.467, 7.158], [6.352, 2.299, 7.258], [4.395, 0.877, 6.347], [0.125, 0.099, 5.19], [2.744, 9.601, 5.397], [8.012, 0.078, 14.211], [1.442, 1.774, 10.888], [9.46, 7.758, 5.977], [4.859, 0.034, 15.214], [7.792, 2.586, 6.604], [8.871, 6.288, 5.757], [8.043, 1.794, 12.191], [8.752, 9.806, 11.812], [7.845, 6.612, 13.043], [8.246, 1.367, 5.614], [5.353, 9.345, 11.755], [8.867, 2.793, 7.815], [1.627, 3.294, 10.394], [2.251, 5.004, 8.689], [7.91, 5.144, 8.139], [0.852, 6.716, 12.197], [3.472, 9.816, 8.169], [10.362, 9.36, 9.674], [2.046, 5.912, 18.321], [0.64, 7.696, 17.739], [1.477, 9.54, 23.807], [9.248, 1.896, 15.894], [0.473, 6.049, 19.699], [5.848, 0.778, 18.214], [5.703, 6.081, 20.051], [6.72, 6.042, 23.81], [3.158, 9.596, 20.095], [0.514, 0.596, 17.843], [1.792, 7.79, 21.99], [9.535, 9.545, 23.757], [9.531, 6.049, 23.765], [9.343, 7.192, 15.255], [10.161, 9.546, 15.689], [5.572, 0.792, 23.379], [4.322, 4.3, 21.797], [8.164, 6.046, 22.288], [5.618, 9.556, 20.02], [4.524, 7.805, 19.706], [4.322, 0.792, 21.792], [7.047, 4.294, 21.994], [7.086, 6.08, 18.599], [7.046, 0.794, 21.994], [3.16, 5.984, 20.106], [4.278, 6.052, 23.755], [8.454, 6.051, 20.065], [0.478, 2.426, 19.825], [5.576, 4.294, 23.382], [4.457, 0.848, 19.707], [7.046, 7.794, 21.997], [4.581, 4.315, 19.716], [1.795, 0.792, 21.99], [9.574, 0.794, 21.804], [9.534, 2.544, 23.759], [6.721, 9.544, 23.81], [1.792, 4.296, 21.984], [2.91, 9.542, 22.274], [4.279, 9.545, 23.747], [9.852, 0.748, 19.63], [2.018, 9.661, 18.329], [0.329, 0.792, 23.385], [9.573, 4.296, 21.805], [5.571, 7.793, 23.382], [2.216, 9.402, 16.295], [0.33, 4.293, 23.386], [6.014, 7.771, 18.227], [0.327, 7.791, 23.388], [0.478, 9.459, 19.74], [1.476, 6.039, 23.808], [8.441, 9.434, 20.129], [1.476, 2.546, 23.801], [5.659, 2.548, 19.995], [3.307, 4.273, 18.152], [7.028, 2.488, 18.526], [2.912, 6.044, 22.277], [8.162, 9.544, 22.286], [4.279, 2.545, 23.746], [9.902, 4.201, 19.576], [6.72, 2.544, 23.806], [3.12, 7.764, 18.28], [7.275, 9.723, 16.501], [8.164, 2.544, 22.285], [9.852, 7.768, 19.611], [2.911, 2.545, 22.272], [3.19, 2.646, 20.197], [8.444, 2.668, 20.09], [9.574, 7.791, 21.804], [8.593, 4.305, 17.906], [1.048, 7.978, 15.857], [7.041, 9.604, 18.604], [4.321, 7.792, 21.794], [0.856, 4.134, 18.093], [7.594, 0.929, 15.754], [4.828, 9.39, 15.411], [2.859, 5.39, 14.509], [2.038, 2.71, 18.68], [8.336, 0.808, 18.353], [2.125, 6.202, 15.961], [1.225, 1.726, 14.878], [5.108, 2.929, 12.728], [8.514, 7.826, 17.988], [6.085, 4.377, 18.25], [2.963, 1.025, 18.297], [4.885, 3.066, 11.599], [6.924, 2.532, 16.407], [4.811, 8.248, 15.605], [0.426, 8.262, 11.966], [8.66, 8.607, 16.212], [0.218, 0.809, 16.034], [8.516, 3.567, 16.152], [10.389, 6.0, 13.273], [5.328, 2.792, 13.858]]}, "structure_after_r2SCAN": {"cell_angstrom": [10.5, 10.5, 29.0], "elements": "O O O O Si Si O Si Si Si Si O O Si O O O O Si O O O Si O O O Si Si O Si Si Si Si O O O O Si O O O Si O Si O O O O Si O O O O O O Si Si O Si O O O O O Si O O O O Si O O Hf O O O O O O O O O O O O O O Hf O Hf O Hf O O Hf O O O O O Hf Hf O Hf O O O O O Hf O Hf Hf Hf O Hf O Hf O Hf O O O O O O Hf Hf Hf O Hf O O O Hf Hf Hf O O O O Hf Hf O O Ga C Ga Ga O O O C O O O O O O O Ga Ga Ga O O", "tags": "111001101011111101001001001001000101011101111011100000110100111010100101112111121122211222112212121121212222222112221212121211122212112121121112111111111111111111111", "positions_angstrom": [[2.035, 4.069, 13.708], [8.444, 4.876, 14.739], [10.204, 3.141, 12.801], [1.158, 9.436, 7.267], [10.282, 9.322, 8.074], [7.45, 7.112, 11.456], [6.114, 0.11, 12.334], [3.871, 9.848, 6.582], [1.17, 2.722, 13.527], [7.702, 5.45, 6.533], [3.621, 0.309, 9.421], [4.198, 6.647, 10.995], [1.011, 5.937, 10.838], [8.912, 6.221, 14.048], [4.336, 8.559, 12.758], [1.852, 1.72, 12.41], [6.388, 6.367, 6.334], [10.267, 1.594, 10.733], [8.786, 3.986, 8.926], [4.925, 8.612, 6.412], [10.271, 4.624, 8.952], [4.45, 1.598, 8.903], [5.206, 7.167, 7.095], [8.807, 7.516, 10.68], [5.641, 7.363, 8.66], [8.546, 9.056, 5.494], [3.888, 7.007, 12.556], [4.771, 2.083, 7.39], [7.656, 3.997, 5.799], [1.132, 4.728, 9.764], [1.164, 9.407, 5.656], [3.706, 4.853, 7.99], [9.131, 0.048, 5.897], [4.853, 4.911, 9.134], [3.899, 6.18, 7.054], [8.554, 3.606, 10.484], [9.299, 10.493, 7.526], [9.272, 2.592, 11.568], [6.413, 8.334, 11.256], [4.35, 5.972, 13.704], [9.624, 7.906, 7.613], [9.666, 8.86, 11.008], [2.249, 6.937, 12.93], [7.694, 0.351, 12.626], [4.37, 9.968, 10.557], [0.422, 7.996, 5.248], [2.174, 0.794, 9.946], [6.7, 5.898, 10.705], [5.35, 6.258, 9.873], [3.931, 3.467, 7.158], [6.352, 2.299, 7.258], [4.395, 0.877, 6.347], [0.125, 0.099, 5.19], [2.744, 9.601, 5.397], [7.906, 0.171, 14.176], [1.378, 1.831, 10.874], [9.46, 7.758, 5.977], [4.724, 0.228, 15.142], [7.792, 2.586, 6.604], [8.871, 6.288, 5.757], [7.979, 1.862, 12.163], [8.707, 9.882, 11.789], [7.784, 6.785, 13.008], [8.246, 1.367, 5.614], [5.285, 9.388, 11.726], [8.867, 2.793, 7.815], [1.607, 3.373, 10.47], [2.251, 5.004, 8.689], [7.91, 5.144, 8.139], [0.806, 6.788, 12.166], [3.472, 9.816, 8.169], [10.362, 9.405, 9.67], [1.928, 6.092, 18.259], [0.522, 7.859, 17.67], [1.369, 9.728, 23.73], [9.154, 2.035, 15.787], [0.357, 6.223, 19.63], [5.728, 0.96, 18.142], [5.594, 6.266, 19.979], [6.611, 6.23, 23.732], [3.049, 9.777, 20.011], [0.364, 0.725, 17.778], [1.683, 7.978, 21.913], [9.426, 9.733, 23.68], [9.423, 6.237, 23.687], [9.272, 7.339, 15.192], [10.055, 9.686, 15.614], [5.464, 0.98, 23.301], [4.214, 4.487, 21.72], [8.056, 6.233, 22.21], [5.504, 9.745, 19.951], [4.409, 7.994, 19.628], [4.213, 0.98, 21.714], [6.939, 4.482, 21.917], [6.964, 6.265, 18.53], [6.938, 0.981, 21.916], [3.054, 6.17, 20.026], [4.169, 6.24, 23.678], [8.34, 6.231, 19.984], [0.359, 2.592, 19.743], [5.467, 4.482, 23.304], [4.337, 1.031, 19.627], [6.937, 7.982, 21.919], [4.473, 4.502, 19.637], [1.686, 0.98, 21.912], [9.466, 0.981, 21.726], [9.425, 2.731, 23.681], [6.612, 9.732, 23.732], [1.684, 4.484, 21.907], [2.801, 9.729, 22.196], [4.17, 9.732, 23.669], [9.732, 0.915, 19.558], [1.892, 9.831, 18.261], [0.221, 0.98, 23.307], [9.465, 4.484, 21.727], [5.463, 7.981, 23.305], [2.088, 9.57, 16.225], [0.222, 4.48, 23.308], [5.893, 7.955, 18.16], [0.219, 7.978, 23.311], [0.37, 9.623, 19.686], [1.368, 6.226, 23.731], [8.331, 9.614, 20.048], [1.368, 2.733, 23.724], [5.538, 2.73, 19.918], [3.199, 4.465, 18.067], [6.913, 2.671, 18.46], [2.804, 6.231, 22.199], [8.054, 9.732, 22.208], [4.171, 2.732, 23.668], [9.788, 4.375, 19.508], [6.612, 2.731, 23.728], [3.0, 7.945, 18.205], [7.16, 9.882, 16.442], [8.056, 2.731, 22.207], [9.741, 7.943, 19.535], [2.803, 2.733, 22.194], [3.07, 2.838, 20.116], [8.324, 2.853, 20.019], [9.466, 7.978, 21.726], [8.493, 4.446, 17.832], [0.946, 8.127, 15.794], [6.922, 9.787, 18.537], [4.213, 7.98, 21.716], [0.746, 4.307, 18.031], [7.503, 1.076, 15.7], [4.703, 9.585, 15.349], [2.77, 5.462, 14.506], [1.924, 2.893, 18.601], [8.22, 0.994, 18.275], [1.995, 6.33, 15.898], [1.172, 1.898, 14.891], [5.025, 3.04, 12.719], [8.403, 8.008, 17.908], [5.976, 4.558, 18.18], [2.824, 1.205, 18.227], [4.748, 3.157, 11.598], [6.833, 2.684, 16.334], [4.703, 8.443, 15.549], [0.373, 8.336, 11.964], [8.545, 8.762, 16.127], [0.122, 0.94, 15.969], [8.424, 3.705, 16.083], [10.321, 6.085, 13.23], [5.3, 2.922, 13.841]]}, "run_times": ["melt and quench of 2 cells with the learned potential PET-MAD, 64 runs (165 atoms): 2,053 to 5,381 s each on 4 vCPUs (AMD EPYC, Intel Xeon).", "r²SCAN relaxation, 126 runs (165 atoms): 139 to 1,157 s each on 16 vCPUs (AMD EPYC, Intel Xeon).", "HSE06 single point, 4 runs (165 atoms): 400 to 751 s each on 16 vCPUs (AMD EPYC, Intel Xeon)."]}